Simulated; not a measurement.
{"formula": "C12H12Cl6Cu2Zr", "space_group": "P2_1/m", "property": "electric field gradients and quadrupole couplings", "method": {"name": "r²SCAN+rVV10", "program": "dft", "known_error": "In our tests on 74 crystals, 83 quadrupole couplings of various elements lay typically 10% from the measured ones, and within 25% four times in five, though small ones can be far off."}, "notes": ["The gradients are for atoms at rest. Vzz is the tensor's principal value of largest size. A coupling is the size of eQVzz/h, for the isotope's tabulated quadrupole moment Q (Stone, IAEA, INDC(NDS)-0833, 2021). A site's number counts its element's sites in the structure's order.", "Our tests had no ²H. Where water or a CH₃, NH₃ or NH₄ group turns, a measured coupling is an average, and can be far smaller.", "The remaining notes are on the crystal's structure and ground state.", "r²SCAN binds monovalent Cu in halides too weakly against divalent Cu and the metal, by 0.3 to 0.5 eV for each Cu atom in our tests against measurement. So it makes the real CuCl, CuBr and CuI unstable, and halides with less Cu too stable.", "r²SCAN+rVV10 puts Cu's and Ag's filled d levels too high, so such a compound's gap is typically 0.6 to 1.1 eV too narrow, and can close."], "caution": "Some of these results are doubtful; see the notes after them.", "structure": {"cell": {"a": 5.901, "b": 10.97, "c": 13.296, "beta": 93.12}, "sites": [["Zr", "2e", 0.0812, 0.25, 0.2518], ["Cu", "2e", 0.398, 0.25, 0.0713], ["Cu", "2e", 0.7384, 0.25, 0.4235], ["C", "4f", 0.0362, 0.1861, 0.8521], ["C", "4f", 0.1425, 0.6856, 0.4283], ["C", "4f", 0.2255, 0.1222, 0.8879], ["C", "4f", 0.3228, 0.6223, 0.3871], ["C", "4f", 0.4229, 0.1854, 0.9221], ["C", "4f", 0.4969, 0.6862, 0.3455], ["H", "4f", -0.0061, 0.6364, 0.4507], ["H", "4f", 0.1124, 0.6373, 0.1774], ["H", "4f", 0.226, 0.0234, 0.8869], ["H", "4f", 0.3228, 0.5235, 0.3869], ["H", "4f", 0.366, 0.1374, 0.6876], ["H", "4f", 0.4196, 0.6355, 0.0642], ["Cl", "2e", 0.3392, 0.25, 0.4059], ["Cl", "2e", 0.8299, 0.25, 0.0994], ["Cl", "4f", 0.1475, 0.5869, 0.6728], ["Cl", "4f", 0.3165, 0.0895, 0.1739]], "relaxed_in": "r²SCAN+rVV10", "starting_structure": "a measured one from the Crystallography Open Database"}, "values": {"sites": {"Zr": {"Vzz_1e21_V_per_m2": 1.68, "asymmetry": 0.92, "isotope": "91Zr", "quadrupole_coupling_size_MHz": 7.16, "highest_NQR_line_MHz": 1.92}, "Cu1": {"Vzz_1e21_V_per_m2": -3.9, "asymmetry": 0.5, "Vzz_axis": "at 25° to its shortest bond (to C)", "isotope": "63Cu", "quadrupole_coupling_size_MHz": 20.8, "highest_NQR_line_MHz": 10.8}, "Cu2": {"Vzz_1e21_V_per_m2": -2.92, "asymmetry": 0.88, "Vzz_axis": "at 21° to its shortest bond (to C)", "isotope": "63Cu", "quadrupole_coupling_size_MHz": 15.5, "highest_NQR_line_MHz": 8.71}, "C1": {"Vzz_1e21_V_per_m2": 3.24, "asymmetry": 0.06}, "C2": {"Vzz_1e21_V_per_m2": 3.08, "asymmetry": 0.07}, "C3": {"Vzz_1e21_V_per_m2": 3.2, "asymmetry": 0.18}, "C4": {"Vzz_1e21_V_per_m2": 3.18, "asymmetry": 0.16}, "C5": {"Vzz_1e21_V_per_m2": 2.88, "asymmetry": 0.1}, "C6": {"Vzz_1e21_V_per_m2": 3.24, "asymmetry": 0.04}, "H1": {"Vzz_1e21_V_per_m2": 2.84, "asymmetry": 0.06, "isotope": "2H", "quadrupole_coupling_size_MHz": 0.196, "highest_NQR_line_MHz": 0.15}, "H2": {"Vzz_1e21_V_per_m2": 2.86, "asymmetry": 0.05, "isotope": "2H", "quadrupole_coupling_size_MHz": 0.198, "highest_NQR_line_MHz": 0.151}, "H3": {"Vzz_1e21_V_per_m2": 2.84, "asymmetry": 0.06, "isotope": "2H", "quadrupole_coupling_size_MHz": 0.197, "highest_NQR_line_MHz": 0.15}, "H4": {"Vzz_1e21_V_per_m2": 2.85, "asymmetry": 0.06, "isotope": "2H", "quadrupole_coupling_size_MHz": 0.197, "highest_NQR_line_MHz": 0.151}, "H5": {"Vzz_1e21_V_per_m2": 2.86, "asymmetry": 0.05, "isotope": "2H", "quadrupole_coupling_size_MHz": 0.198, "highest_NQR_line_MHz": 0.151}, "H6": {"Vzz_1e21_V_per_m2": 2.83, "asymmetry": 0.06, "isotope": "2H", "quadrupole_coupling_size_MHz": 0.196, "highest_NQR_line_MHz": 0.15}, "Cl1": {"Vzz_1e21_V_per_m2": 8.27, "asymmetry": 0.39, "isotope": "35Cl", "quadrupole_coupling_size_MHz": 16.3, "highest_NQR_line_MHz": 8.37}, "Cl2": {"Vzz_1e21_V_per_m2": 6.83, "asymmetry": 0.37, "isotope": "35Cl", "quadrupole_coupling_size_MHz": 13.5, "highest_NQR_line_MHz": 6.9}, "Cl3": {"Vzz_1e21_V_per_m2": -7.63, "asymmetry": 0.37, "isotope": "35Cl", "quadrupole_coupling_size_MHz": 15.1, "highest_NQR_line_MHz": 7.71}, "Cl4": {"Vzz_1e21_V_per_m2": -7.84, "asymmetry": 0.41, "isotope": "35Cl", "quadrupole_coupling_size_MHz": 15.5, "highest_NQR_line_MHz": 7.95}}}, "ground_state": {"method": "r²SCAN+rVV10", "program": "dft", "energy_above_hull_meV_per_atom": 93, "magnetic_order": "none"}, "notes_on_the_results": {"notes": ["By Löwdin's projections, Cu1's d orbitals hold 9.75 electrons, and dxy + dx²−y² − (dxz + dyz)/2 − dz² is +0.02, with z along the axis of Vzz; Cu2's d orbitals hold 9.77 electrons, and dxy + dx²−y² − (dxz + dyz)/2 − dz² is +0.01, with z along the axis of Vzz. These counts move charge from anions to cations, so they compare only between sites with like neighbours, and to about 0.03 electron. A positive imbalance makes Vzz more positive, but uneven p orbitals, which aren't counted, often outweigh it.", "Where the asymmetry is near 1, Vzz's sign and axis say little.", "The remaining notes are on the crystal's structure and ground state.", "Its volume ends 7% smaller than in the measured structure from which it began. The calculation leaves out thermal and zero-point expansion."]}, "run_times": {"this_property": ["r²SCAN+rVV10 single point with electric field gradients (66 atoms, 48 k-points): 40 s on 16 vCPUs (AMD EPYC).", "r²SCAN+rVV10 single point (66 atoms, 48 k-points): 63 s on 16 vCPUs (AMD EPYC).", "Together these used 27 vCPU-minutes."]}}